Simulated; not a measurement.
{"formula": "Y3NiRh2", "space_group": "P-3m1", "property": "Bader charges", "method": {"name": "r²SCAN, with Bader's analysis of the density", "program": "our DFT code", "known_error": "In our tests on over 100 crystals, our DFT code's and VASP's mean charges of an element differed by 0.01 e in the median, and by about 0.3 e at most, in perchlorates, where our DFT code's match a calculation with all the electrons."}, "notes": ["Sites are numbered by element in the order of the structure's list, and are given only where an element's atoms differ by 0.05 e or more.", "A Bader charge is not an oxidation state: in a salt it's usually smaller, and in an alloy it also counts how the atoms share the space.", "Our own script averages the atoms' charges, and gives any maximum of the density on a bond between two like atoms of a non-metal or metalloid to those atoms.", "Electrons between the atoms, as in an electride, count as an atom's unless the density has a maximum there."], "caution": "The crystal's structure or ground state is in some doubt; see the notes after the results.", "values": {"mean_charges_e": {"Y": 1.58, "Ni": -1.22, "Rh": -1.76}, "charges_of_unlike_sites_e": {"Rh1": -1.89, "Rh2": -1.62, "Rh3": -1.76}, "mean_basin_volumes_Å3": {"Y": 14.9, "Ni": 21.3, "Rh": 26.2}}, "structure": {"cell": {"a": 4.815, "c": 11.786}, "sites": [["Y", "2c", 0, 0, 0.2485], ["Y", "2d", "1/3", "2/3", 0.0828], ["Y", "2d", "1/3", "2/3", 0.5844], ["Ni", "2d", "1/3", "2/3", 0.8325], ["Rh", "1a", 0, 0, 0], ["Rh", "1b", 0, 0, 0.5], ["Rh", "2d", "1/3", "2/3", 0.3321]], "relaxed_in": "r²SCAN", "starting_structure": "a calculated one from the Alexandria database"}, "ground_state": {"method": "r²SCAN", "program": "our DFT code", "energy_above_hull_meV_per_atom": 25, "magnetic_order": "antiferromagnetic", "kind_of_order_is_decided_in_this_method": false}, "notes_on_the_results": {"notes": ["The remaining notes are on the crystal's structure and ground state.", "The magnetic order is undecided, since the lowest states are too close to rank with confidence. Only some starts reach its moments, and DFT often gives such a metal moments that the real one lacks, so this one's may not be real."]}, "run_times": {"this_property": ["Our DFT code, r²SCAN single point with Bader charges (24 atoms, 288 k-points, spin-polarised): 69 s on 16 vCPUs (AMD EPYC)."]}}